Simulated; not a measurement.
{"formula": "Mn2FeAl", "space_group": "Imm2", "property": "Bader charges", "method": {"name": "r²SCAN, with Bader's analysis of the density", "program": "our DFT code", "known_error": "In our tests on over 100 crystals, our DFT code's and VASP's mean charges of an element differed by 0.01 e in the median, and by about 0.3 e at most, in perchlorates, where our DFT code's match a calculation with all the electrons."}, "notes": ["Sites are numbered by element in the order of the structure's list, and are given only where an element's atoms differ by 0.05 e or more.", "A Bader charge is not an oxidation state: in a salt it's usually smaller, and in an alloy it also counts how the atoms share the space.", "Our own script averages the atoms' charges, and gives any maximum of the density on a bond between two like atoms of a non-metal or metalloid to those atoms.", "Electrons between the atoms, as in an electride, count as an atom's unless the density has a maximum there.", "The remaining notes are on the crystal's structure and ground state.", "r²SCAN puts the magnetic metals Cr, Fe and Co too low in energy beside many of their compounds, so one that has been made can seem unstable, most of all where that element is among its competing phases.", "r²SCAN can give a metal moments that are too large, or that the real one lacks, and can choose the wrong order.", "r²SCAN's large moments on Mn made several metals' volumes over 5% too large in our tests."], "structure": {"cell": {"a": 3.42, "b": 3.987, "c": 7.6}, "sites": [["Mn", "2a", 0, 0, 0], ["Mn", "2b", 0, 0.5, 0.2493], ["Fe", "2a", 0, 0, 0.5086], ["Al", "2b", 0, 0.5, 0.7543]], "relaxed_in": "r²SCAN", "starting_structure": "a calculated one from the Alexandria database"}, "values": {"mean_charges_e": {"Mn": -0.14, "Fe": -0.67, "Al": 0.94}, "charges_of_unlike_sites_e": {"Mn1": -0.08, "Mn2": -0.2}, "mean_basin_volumes_Å3": {"Mn": 13.6, "Fe": 14.8, "Al": 9.7}}, "ground_state": {"method": "r²SCAN", "program": "our DFT code", "energy_above_hull_meV_per_atom": 25, "magnetic_order": "antiferromagnetic"}, "notes_on_the_results": {"notes": ["The remaining notes are on the crystal's structure and ground state.", "The crystal's relaxation began in space group F-43m with 4 atoms in the primitive cell, and didn't keep that symmetry."]}, "run_times": {"this_property": ["Our DFT code, r²SCAN single point with Bader charges (8 atoms, 880 k-points, spin-polarised): 64 s on 16 vCPUs (AMD EPYC)."]}}